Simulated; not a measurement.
{"formula": "Ta2FeRh", "space_group": "P4/mmm", "property": "electric field gradients and quadrupole couplings", "method": {"name": "r²SCAN", "program": "dft", "known_error": "In our tests on 74 crystals, none a known magnet or with a U, 83 quadrupole couplings lay typically 10% from the measured ones, but small ones can be far off, and in four salts with nearly degenerate d orbitals Fe's Mössbauer splittings were mostly 1.6 to 3 times too large."}, "notes": ["The gradients are for atoms at rest. Vzz is the tensor's principal value of largest size. A coupling is the size of eQVzz/h, for the isotope's tabulated quadrupole moment Q (Stone, IAEA, INDC(NDS)-0833, 2021).", "Spin–orbit coupling is left out, which can move the gradients at and beside Ta. In our tests it moved some heavy elements' by next to nothing, and Bi's in Bi₂Se₃ by over half.", "The remaining notes are on the crystal's structure and ground state.", "r²SCAN puts the magnetic metals Cr, Fe and Co too low in energy beside many of their compounds, so one that has been made can seem unstable, most of all where that element is among its competing phases.", "r²SCAN can give a metal moments that are too large, or that the real one lacks, and can choose the wrong order."], "caution": "Some of these results are doubtful; see the notes after them.", "values": {"sites": {"Ta": {"Vzz_1e21_V_per_m2": 2.27, "asymmetry": 0.0, "Vzz_axis": "along c", "isotope": "181Ta", "quadrupole_coupling_size_MHz": 174, "highest_NQR_line_MHz": 37.3}, "Fe": {"Vzz_1e21_V_per_m2": 3.0, "asymmetry": 0.0}, "Rh": {"Vzz_1e21_V_per_m2": -0.47, "asymmetry": 0.0}}}, "structure": {"cell": {"a": 2.993, "c": 6.747}, "sites": [["Ta", "2g", 0, 0, 0.2339], ["Fe", "1c", 0.5, 0.5, 0], ["Rh", "1d", 0.5, 0.5, 0.5]], "relaxed_in": "r²SCAN", "starting_structure": "a calculated one from the Alexandria database"}, "ground_state": {"method": "r²SCAN", "program": "dft", "energy_above_hull_meV_per_atom": 105, "magnetic_order": "ferrimagnetic", "kind_of_order_is_decided_in_this_method": false}, "notes_on_the_results": {"notes": ["At Ta, a coarser mesh of k-points changes the gradient by 5%.", "By Löwdin's projections, Ta's d orbitals hold 4.04 electrons, and dxy + dx²−y² − (dxz + dyz)/2 − dz² is +0.07, with z along the axis of Vzz. These counts move charge from anions to cations, so they compare only between sites with like neighbours, and to about 0.03 electron. A positive imbalance makes Vzz more positive, but uneven p orbitals, which aren't counted, often outweigh it.", "At Fe and Rh, a coarser mesh of k-points may change the gradient by up to a quarter, or by 0.04 × 10²¹ V/m² where it is small.", "The gradients are those of the magnetic state, whose order, uneven filling of the orbitals or slight distortion can give a site a gradient or an asymmetry that the structure's symmetry forbids. Where it makes a site's atoms differ, the largest is given. Vzz runs from +2.84 to +3.00 at Fe. An NQR line leaves out the hyperfine field of that order, which would split it."]}, "run_times": {"this_property": ["r²SCAN single point with electric field gradients, 2 runs (8 atoms, spin-polarised): 92 s (3,136 k-points) and 99 s (1,536 k-points) on 16 vCPUs.", "r²SCAN single point (8 atoms, 1,734 k-points, spin-polarised): 97 s on 16 vCPUs (Intel Xeon).", "Together these used 77 vCPU-minutes."]}}